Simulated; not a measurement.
{"formula": "La2CuGeN", "space_group": "P2_1/m", "property": "orbital make-up of the electronic states", "method": {"name": "r²SCAN, with Löwdin's projections of the states", "program": "our DFT code", "known_error": "In our tests on 61 crystals, our DFT code and VASP agreed within 0.05 eV on a centre and 1 point on a share nine times in ten, but another choice of orbitals often changes a share by 10 to 60% of itself, and typically moves a centre by 0.1 eV, or by 0.3 for an early metal's d and 0.7 for a metal's p."}, "notes": ["Our DFT code projects the states on free atoms' orbitals, made orthogonal by Löwdin's method, and our own script averages over energy, so counts and shares are approximate.", "A shell's centre is the mean energy of the middle 80% of its filled states, over all its element's atoms, and its marks are the means around their 10% and 90% points. Its count includes its share of the bonds, so a formally empty shell has one too.", "What a shell has below the lowest energy that is counted, as in the 2s bands of N, O and F, is left out, so its count can be short.", "Energies are from the Fermi level, and states are counted down to −12 eV, or −17 for Ge 4s. A shell may have gaps between its marks, so its centre is a mean and needn't be a level. Weight in a distant band can pull a mark far out, and the centre too.", "Densities of states are of both spins, and are converged to about 5%, except beside narrow peaks and in dips. Those at the Fermi level are averaged over about 0.1 eV, so beside a steep edge they take in its tail.", "The rest of the states lies in shells that aren't named, such as most elements' outer s, or in no orbital, as between the atoms. Most metals' empty p shells aren't projected on, so their neighbours' counts and shares take in part of that weight.", "The d shell of La is wide enough to take in part of the neighbours' states, so its weight in the filled states and at the Fermi level can be too high.", "The f shell of La is empty in the free atom, so its count is mixed in from other states, and its weight in the filled states and at the Fermi level depends much on the projection."], "values": {"filled_shells": {"La 5d": {"electrons_per_atom": 1.8, "centre_eV": -2.46, "lower_mark_eV": -5.7, "upper_mark_eV": -0.6}, "La 4f": {"electrons_per_atom": 0.2, "centre_eV": -2.04, "lower_mark_eV": -4.4, "upper_mark_eV": -0.6}, "Cu 3d": {"electrons_per_atom": 9.6, "centre_eV": -3.41, "lower_mark_eV": -4.2, "upper_mark_eV": -2.1}, "Ge 4s": {"electrons_per_atom": 1.4, "centre_eV": -8.23, "lower_mark_eV": -8.7, "upper_mark_eV": -5.3}, "Ge 4p": {"electrons_per_atom": 3.3, "centre_eV": -1.77, "lower_mark_eV": -3.9, "upper_mark_eV": -0.7}, "N 2p": {"electrons_per_atom": 4.0, "centre_eV": -3.24, "lower_mark_eV": -4.5, "upper_mark_eV": -1.5}}, "states_at_the_fermi_level_per_eV_per_atom": 0.34, "mean_states_per_eV_per_atom_in_ranges_from_the_fermi_level": {"−1.5 to 0 eV": 0.6, "−0.3 to 0 eV": 0.24, "0 to 0.3 eV": 0.49, "0 to 1.5 eV": 0.49}, "shares_at_the_fermi_level_percent": {"La 5d": 64, "Ge 4p": 16, "Cu 3d": 5, "La 4f": 5, "N 2p": 3, "the rest": 7}, "states_at_the_fermi_level_per_eV_per_atom_of_its_element": {"La 5d": 0.55, "La 4f": 0.04, "Cu 3d": 0.094, "Ge 4s": 0.006, "Ge 4p": 0.27, "N 2p": 0.059}}, "structure": {"cell": {"a": 6.688, "b": 4.014, "c": 8.346, "beta": 107.59}, "sites": [["La", "2e", 0.2021, 0.25, 0.3862], ["La", "2e", 0.2143, 0.25, 0.9618], ["Cu", "2e", 0.5405, 0.25, 0.753], ["Ge", "2e", 0.6769, 0.25, 0.304], ["N", "2e", 0.8469, 0.25, 0.8354]], "relaxed_in": "r²SCAN", "starting_structure": "a calculated one from the Alexandria database"}, "ground_state": {"method": "r²SCAN", "program": "our DFT code", "energy_above_hull_meV_per_atom": 78, "magnetic_order": "none"}, "notes_on_the_results": {"notes": ["Within 1.5 eV of the Fermi level the density of states, per eV and atom and averaged over about 0.1 eV, is highest (1.16) at −0.85 eV. It stays above half of that from −1.58 to −0.68 eV, which reaches beyond those 1.5 eV. Within 1.5 eV of the Fermi level it is lowest (0.17) at −0.40 eV."]}, "run_times": {"this_property": ["Our DFT code, r²SCAN single point with density of states (10 atoms, 270 k-points, 1,584-point k-mesh for the density of states): 67 s on 16 vCPUs (Intel Xeon)."]}}